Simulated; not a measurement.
{"property": "formation energy and charge levels of a defect in a 2D semiconductor or insulator", "host": "monolayer WSe₂ (2H) under 2% biaxial tension", "formula": "WSe2", "defect": "Sb on a site of Se", "symbol": "Sb_Se", "series": ["Atoms on a site of Se, in monolayer WSe₂ under 2% biaxial tension, with what is put in changing", "Sb_Se in monolayer WSe₂, with the biaxial strain changing"], "method": "Plane-wave PAW DFT in our DFT code, on a free-standing monolayer that repeats only in its plane, with no symmetry and no vibrations. r²SCAN+rVV10 made 58 rough relaxations in a cell of 48 sites at one k-point, from different sites, remade bonds, random moves and net spins, and from the lowest neutral shapes among 120 relaxations in a learned potential. The search had no starts from the learned potential PET-MAD. In 3,051 other cases its starts gave a neutral form over 0.1 eV (4% of a typical gap) below the other first starts' in 1.0%, and such a form of another defect in 2.4%. That test covered only neutral states. r²SCAN+rVV10 relaxed the lowest few at each charge in the main cell of 108 sites at Γ, and HSE06, which has no dispersion here, relaxed the lowest few of those, and each charge's shape at the next. r²SCAN+rVV10 also tried HSE06's lowest. rev-vdW-DF2 relaxed only r²SCAN+rVV10's lowest, or failing that HSE06's. Each of these three functionals has its own lattice, which is strained and held. Forces were brought under 0.025 eV/Å. The charges from −2 to +2 were tried. The screened hybrid is a single point on HSE06's structure. It is r²SCAN with a share of exact exchange that follows the sheet's calculated screening, from 6% at short range to 100% at long range. Spin–orbit coupling is only in the values that name it, which are single points with any moment along the normal. Each listed charge's lowest state in the main cell was tested by our DFT code's search for lower electronic states. A charged cell is corrected to a lone defect by our own form of the dielectric-slab correction (after Komsa and others, Phys. Rev. X 4, 031044), with r²SCAN+rVV10's static polarisabilities and the far atoms' potentials.", "lab_check_and_known_error": "This kind missed its lab check for levels, sites and ionisation energies, and passed it for the type of doping. The levels were measured by tunnelling in Mo and W dichalcogenides on substrates, while these sheets are free, and are themselves uncertain by 0.1 to 0.35 eV. With spin–orbit shifts added, HSE06's one-electron levels missed 21 measured depths by 0.30 eV on average (14% of the gap, against a mark of 10%), mostly by being shallower, and ordered 87% of clearly different pairs rightly. Its charge transition levels missed 12 by 0.29 eV (15%), the screened hybrid's by 0.27 (14%), and both ordered only 55% rightly. HSE06 had the measured type of doping in 24 of 26 cases, and the site, shape or spin in 10 of 14, some of them measured on thicker crystals, and two hosts' ionisation energies missed by 3% on average. Before doubtful measurements were set aside those were 25 of 29, 10 of 15 and, for three hosts, 6%. No formation energy was checked against a measurement. In r²SCAN+rVV10, and mostly in Mo and W dichalcogenides, a cell about twice as large moved formation energies and levels by 0.02 eV on average (under 1% of the mean energy or gap), though a shallow carrier's can move by 0.2. In that functional VASP repeated 49 formation energies to 0.02 eV on average (0.7% of their mean size), and 99 levels to under 0.01 eV (0.3% of the gap). In 59 cases from across this kind, a search with three times the starts found an HSE06 state that was over 0.1 eV lower (4% of a typical gap) at 10 of 195 charges, by up to 0.85 eV, though at none in a Mo or W dichalcogenide.", "definitions": "A defect counts as named while its guests stay near their sites and no other atom leaves its own by most of a bond. Other defects of the same atoms, such as swaps, weren't searched in full. Charge transition levels are thermodynamic, between the lowest shapes and spins found at each charge, and include the weakly screened energy of charging a sheet in vacuum. Of the band gaps, only the screened hybrid's and G₀W₀'s have that energy too, so a level just beyond another method's edge (a negative depth) can be inside a free sheet's gap. The screened hybrid's depths can be a few tenths of an eV too large, as its gap is mostly wider than G₀W₀'s and lacks spin–orbit coupling. A substrate or a dielectric would narrow the gap, and make donors and acceptors shallower. A carrier spreads over the cell if its mean weight on the outer half of the atoms is over 60% of that on all. A charge that is only such a carrier isn't counted, and a method that doesn't hold a charge has no value for its levels. A defect that is positive at mid-gap acts as a donor, and one that is negative as an acceptor, while a neutral one may still be a deep trap. There two charges are given where a level lies within 0.1 eV, and a neutral defect's spread carrier counts as given up. The screening length is 2π times the in-plane polarisability. One-electron levels are Kohn–Sham eigenvalues above that method's valence band, aligned by the far atoms with no charge correction. They're among the ten bands on either side of the last filled one, less those that spread over the cell. Without spin or spin–orbit coupling each holds two electrons. HSE06's solid reservoirs have r²SCAN+rVV10's cells, which are scaled to its own minimum unless they hold layers, chains or molecules. In a limit that is rich in one of the host's elements, the monolayer sets the other's, and no further compound is considered. A method in which the monolayer is unstable against its elements has no such limits. Heights count from the bent sheet, and nearest atoms are in Å from the defect's middle, with z along the normal. Moments are Hirshfeld's. A small v is a vacancy.", "notes": ["Sb_Se(+1) is counted, in r²SCAN+rVV10 and the runs that start from it, with a net spin of 0 μB.", "Sb_Se(+1) has another spin within 0.05 eV in HSE06, so its spin is undecided.", "At the charge +2, HSE06 didn't hold a further hole at the defect.", "At the charge -2, r²SCAN+rVV10 didn't hold a further electron at the defect.", "In the screened hybrid the charge +1 is stable over less than 0.15 eV, which is within the method's error."], "host_values": {"lattice_constants_Å": {"HSE06": [3.353], "r²SCAN+rVV10": [3.365], "rev-vdW-DF2": [3.37]}, "bonds_in_HSE06_Å": {"W–Se": [2.54]}, "band_gap_eV": {"HSE06": 1.79, "screened hybrid": 2.29, "r²SCAN+rVV10": 1.46, "rev-vdW-DF2": 1.37, "r²SCAN+rVV10 with spin–orbit coupling": 1.17}, "valence_band_from_the_vacuum_eV": {"HSE06": -5.56, "screened hybrid": -5.84, "r²SCAN+rVV10": -5.44, "rev-vdW-DF2": -5.41, "r²SCAN+rVV10 with spin–orbit coupling": -5.17}, "static_screening_length_in_r²SCAN+rVV10_Å": 45.5, "formation_energy_eV_per_formula_unit": {"HSE06": -1.91, "r²SCAN+rVV10": -1.59, "rev-vdW-DF2": -1.45}}, "formation_energy_when_neutral_eV": {"from solid Sb (R-3m) and solid Se (P3_121)": {"HSE06": 2.39, "r²SCAN+rVV10": 2.33, "rev-vdW-DF2": 2.15}, "on the two limits": "They are lower bounds, since a guest's own compounds with the host's elements may form first, which can raise them by several eV.", "W-rich, with Sb from solid Sb (R-3m)": {"HSE06": 1.44, "r²SCAN+rVV10": 1.54, "rev-vdW-DF2": 1.43}, "Se-rich, with Sb from solid Sb (R-3m)": {"HSE06": 2.39, "r²SCAN+rVV10": 2.33, "rev-vdW-DF2": 2.15}}, "charge_with_the_Fermi_level_at_mid_gap": {"HSE06": "-1", "screened hybrid": "-1", "r²SCAN+rVV10": "-1", "rev-vdW-DF2": "-1"}, "charges_stable_within_the_gap": {"HSE06": [0, -1], "screened hybrid": [1, 0, -1]}, "charge_transition_levels": [{"transition": "(+1/0)", "caution": "Some of these results are doubtful; see the notes after them.", "from_the_vacuum_eV": {"HSE06": -5.75, "screened hybrid": -5.74, "r²SCAN+rVV10": -5.67, "rev-vdW-DF2": -5.64}, "above_the_valence_band_eV": {"HSE06": -0.19, "screened hybrid": 0.1, "r²SCAN+rVV10": -0.24, "rev-vdW-DF2": -0.24}, "below_the_conduction_band_eV": {"HSE06": 1.98, "screened hybrid": 2.19, "r²SCAN+rVV10": 1.69, "rev-vdW-DF2": 1.61}, "notes_on_the_results": {"caution": ["The defect overlaps its images, so this value depends on the cell's size. In r²SCAN+rVV10 it moves by -0.16 eV from Γ to the zone's boundary. At the charge +1, r²SCAN+rVV10 has another shape or spin than HSE06, and rev-vdW-DF2 starts from that."]}}, {"transition": "(0/-1)", "caution": "Some of these results are doubtful; see the notes after them.", "from_the_vacuum_eV": {"HSE06": -4.97, "screened hybrid": -4.97, "r²SCAN+rVV10": -4.94, "rev-vdW-DF2": -4.92, "r²SCAN+rVV10 with spin–orbit coupling": -4.77}, "above_the_valence_band_eV": {"HSE06": 0.59, "screened hybrid": 0.88, "r²SCAN+rVV10": 0.5, "rev-vdW-DF2": 0.48, "r²SCAN+rVV10 with spin–orbit coupling": 0.4}, "below_the_conduction_band_eV": {"HSE06": 1.2, "screened hybrid": 1.41, "r²SCAN+rVV10": 0.96, "rev-vdW-DF2": 0.89, "r²SCAN+rVV10 with spin–orbit coupling": 0.77}, "notes_on_the_results": {"caution": ["In r²SCAN+rVV10 with spin–orbit coupling a carrier spreads over the cell, unlike in HSE06."]}}], "agreement_of_the_methods": "HSE06, r²SCAN+rVV10 and rev-vdW-DF2 agree on the sign of the formation energy from the elements, and span 0.24 eV, or 10% of the largest. HSE06, screened hybrid, r²SCAN+rVV10 and rev-vdW-DF2 agree on its charge at mid-gap. From the vacuum, the 4 functionals' (+1/0) levels span 0.11 eV, or 6% of HSE06's gap. From the vacuum, the 4 functionals' (0/-1) levels span 0.05 eV, or 3% of HSE06's gap.", "states": [{"charge": 1, "method": "HSE06", "net_spin_μB": 2, "structure": "One Sb lies 0.39 Å outwards from a site of Se, with 3 W at 2.78 Å.", "largest_moments_μB": ["Sb 0.21", "W 0.19", "W 0.19", "W 0.19", "W 0.09", "W 0.09", "W 0.09"], "Bader_charges_e": ["Sb +0.09"], "one_electron_levels_in_the_gap_eV": {"HSE06": ["0.31 (×2): down, empty, 62% on W, 27% on Se, 11% on Sb"]}, "charge_correction_eV": 0.68, "nearest_atoms": ["Sb 0.00 0.00 2.03", "W 0.00 -1.90 -0.01", "W -1.64 0.95 -0.01", "W 1.64 0.95 -0.01", "Se 0.00 0.00 -1.66", "Se -1.68 2.90 1.63", "Se 1.67 -2.90 1.63", "Se -1.67 -2.90 1.63", "Se 3.35 0.00 1.63", "Se 1.68 2.90 1.63", "Se -3.35 0.00 1.63"], "next_states_found": [{"higher_by_eV": {"HSE06": 0.01}, "net_spin_μB": 0, "structure": "One Sb lies 0.36 Å outwards from a site of Se, with 3 W at 2.77 Å."}]}, {"charge": 0, "method": "HSE06", "net_spin_μB": 1, "structure": "One Sb lies 0.34 Å outwards from a site of Se, with 3 W at 2.75 and 2.78 (×2) Å.", "largest_moments_μB": ["W 0.20", "W 0.18", "Sb 0.14", "W 0.08", "W 0.07"], "Bader_charges_e": ["Sb +0.02"], "one_electron_levels_in_the_gap_eV": {"HSE06": ["0.44: down, empty, 59% on W, 27% on Se, 14% on Sb"], "r²SCAN+rVV10 with spin–orbit coupling": []}, "nearest_atoms": ["Sb 0.00 0.00 1.99", "W 0.01 -1.93 0.03", "W -1.64 1.04 0.00", "W 1.65 1.03 0.00", "Se 0.00 0.02 -1.61", "Se 3.34 0.03 1.63", "Se -3.33 0.03 1.63", "Se 1.67 2.95 1.65", "Se -1.68 -2.90 1.65", "Se -1.67 2.95 1.65", "Se 1.69 -2.91 1.66"]}, {"charge": -1, "method": "HSE06", "net_spin_μB": 0, "structure": "One Sb lies 0.30 Å outwards from a site of Se, with 3 W at 2.75 Å.", "Bader_charges_e": ["Sb -0.06"], "one_electron_levels_in_the_gap_eV": {"HSE06": [], "r²SCAN+rVV10 with spin–orbit coupling": []}, "charge_correction_eV": 0.73, "nearest_atoms": ["Sb 0.00 0.00 1.96", "W 0.00 -1.96 0.02", "W -1.70 0.98 0.02", "W 1.70 0.98 0.02", "Se 0.00 0.00 -1.57", "Se 1.68 -2.92 1.65", "Se 3.37 0.00 1.65", "Se -1.68 -2.92 1.65", "Se -1.68 2.92 1.65", "Se 1.68 2.92 1.65", "Se -3.37 0.00 1.65"]}], "run_times": ["r²SCAN+rVV10 single point in our DFT code (48 atoms): 22 s on 4 vCPUs (AMD EPYC).", "r²SCAN+rVV10 rough relaxations of the search, up to eight in turn, in our DFT code, 13 runs (48 atoms): 33 to 3,921 s each on 4 vCPUs (AMD EPYC 9755).", "relaxations with a learned potential, and not DFT (48 atoms): 6 s on one shared H100.", "r²SCAN+rVV10 single point in our DFT code, 5 runs (108 atoms): 34 to 178 s each on 16 vCPUs (AMD EPYC, AMD EPYC 9755, Intel Xeon 6975P-C).", "r²SCAN+rVV10 relaxation in our DFT code, 7 runs (108 atoms): 67 to 393 s each on 16 vCPUs (AMD EPYC 9755, Intel Xeon 6975P-C).", "HSE06 single point in our DFT code (108 atoms): 14 s on one H200.", "HSE06 relaxation in our DFT code, 5 runs (108 atoms): 13 to 26 s each on one H100.", "HSE06 search for a lower electronic state in our DFT code, 4 runs (108 atoms): 43 to 89 s each on one H100.", "r²SCAN+rVV10 search for a lower electronic state in our DFT code, 3 runs (108 atoms): 584 to 882 s each on 16 vCPUs (AMD EPYC 9755).", "screened hybrid single point in our DFT code (108 atoms): 32 s on one H200.", "screened hybrid single point with a search for a lower electronic state in our DFT code, 3 runs (108 atoms): 42 to 118 s each on one H100.", "rev-vdW-DF2 single point in our DFT code (108 atoms): 33 s on 16 vCPUs (AMD EPYC).", "rev-vdW-DF2 relaxation with a search for a lower electronic state in our DFT code, 3 runs (108 atoms): 106 to 330 s each on 16 vCPUs (AMD EPYC 9755).", "r²SCAN+rVV10 spin–orbit single point in our DFT code (108 atoms): 16 s on one H200.", "r²SCAN+rVV10 spin–orbit single point with a search for a lower electronic state in our DFT code, 3 runs (108 atoms): 21 to 43 s each on one H100."]}